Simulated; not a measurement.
{"formula": "K2CdCr2O8·2H2O", "space_group": "P-1", "property": "effective masses", "method": {"name": "r²SCAN without spin–orbit coupling or phonons, as the bare bands' conductivity masses, averaged over each edge's carriers at 300 K", "program": "The DFT code and BoltzTraP2 26.3.1"}, "notes": ["A carrier's mass is the harmonic mean over directions.", "The distance to the next band is the least at one k-point, among the states within 0.1 eV of the edge.", "Coordinates of k are in the reciprocal axes of the conventional cell.", "The remaining notes are on the crystal's structure and ground state.", "In a chromate or an alkali metal's vanadate, the gap in r²SCAN can be too wide, as four were by 15 to 23% in our tests."], "caution": "Some of these results are doubtful; see the notes after them.", "values": {"electron_mass_mₑ": 4.8, "electron_masses_by_direction_mₑ": {"at 5° from [110]": 2.9, "at 8° from [101]": 6.0, "at 11° from [1−1−1]": 8.4}, "electron_density_of_states_mass_mₑ": 6.4, "effective_density_of_conduction_states_at_300_K_per_cm3": 4e+20, "conduction_bottom_at": "zone-boundary point k = (0.5, −0.5, 0)", "distance_to_the_next_conduction_band_eV": 0.07, "hole_mass_mₑ": 3.7, "hole_masses_by_direction_mₑ": {"at 9° from a": 2.5, "at 22° from the normal to the ac plane": 3.8, "at 9° from [01−1]": 6.2}, "hole_density_of_states_mass_mₑ": 3.3, "effective_density_of_valence_states_at_300_K_per_cm3": 1.5e+20, "valence_top_at": "zone-boundary point k = (0, 0.5, −0.5)", "distance_to_the_next_valence_band_eV": 0.18}, "structure": {"cell": {"a": 5.906, "b": 6.417, "c": 7.573, "alpha": 109.42, "beta": 96.54, "gamma": 109.66}, "sites": [["K", "2i", 0.3532, 0.7043, 0.241], ["Cd", "1a", 0, 0, 0], ["Cr", "2i", 0.3234, 0.6531, 0.7595], ["O", "2i", 0.0681, 0.9727, 0.2895], ["O", "2i", 0.1101, 0.6805, 0.8799], ["O", "2i", 0.2395, 0.366, 0.6202], ["O", "2i", 0.355, 0.8118, 0.6314], ["O", "2i", 0.4103, 0.26, 0.0829], ["H", "2i", 0.0621, 0.1474, 0.6832], ["H", "2i", 0.1254, 0.1276, 0.4016]], "relaxed_in": "r²SCAN", "starting_structure": "a calculated one from the Open Quantum Materials Database"}, "ground_state": {"method": "r²SCAN", "program": "dft", "energy_above_hull_meV_per_atom": 0, "magnetic_order": "none"}, "notes_on_the_results": {"on_the_method": {"known_error": "We have no test on bands as narrow as its electrons' and holes', whose masses depend strongly on the functional, and whose real carriers often hop as small polarons."}}, "run_times": {"this_property": ["r²SCAN single point with band energies, 4 runs (19 atoms, 48 k-points): from 11 s (bands at 106 k-points) to 22 s (bands at 320 k-points) on 16 vCPUs (AMD EPYC), summing to 62 s.", "BoltzTraP2, band interpolation and Boltzmann transport (19 atoms, 9 bands, 372 irreducible k-points): 7 s on 4 vCPUs (AMD EPYC).", "Together these used 17 vCPU-minutes."]}}